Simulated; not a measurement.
{"formula": "Hf2Ni3", "space_group": "I4/mmm", "property": "relaxed structure and formation energy", "method": {"name": "r²SCAN", "program": "dft", "known_error": "On magnetic metals in our tests, it missed measured formation enthalpies by 0.08 eV per atom and volumes by 2% on average. Its competing phases and elements may have used any of our builds. Put on one zero, their energies agreed within 0.13 meV per atom in nine of ten, but about one magnetic run in fifty ended in another state."}, "notes": ["A learned potential took the relaxation's first steps, and DFT finished it. No distortion of lower symmetry was looked for, except any that an order of spins or orbitals brings, so the crystal may be unstable against one.", "The values with spin–orbit coupling rest on a further run, with no atom moved and the spins started along c. All the others leave it out.", "The hull is built from a list of measured and predicted phases of these elements, in the same method. Most of those were relaxed by a learned potential and then loosely by DFT, which in a few left the potential's cell as it was.", "In our tests the cohesive energies of 22 transition metals missed by 0.4 eV per atom on average, and a compound carries its elements' errors in proportion.", "The states at the Fermi level are averaged over about 0.1 eV.", "A label such as Ni1 counts that element's sites, in the structure's order.", "The formation energy is relative to hcp Hf and ferromagnetic fcc Ni.", "Our list of phases has no other structure of this formula, so none was compared."], "caution": "Some of these results are doubtful; see the notes after them.", "structure": {"cell": {"a": 3.241, "c": 13.958}, "sites": [["Hf", "4e", 0, 0, 0.3888], ["Ni", "2a", 0, 0, 0], ["Ni", "4e", 0, 0, 0.2009]], "relaxed_in": "r²SCAN", "before_relaxation": {"source": "a calculated one from the Open Quantum Materials Database", "space_group": "Cmcm", "cell": {"a": 13.986, "b": 4.615, "c": 4.597}, "sites": [["Hf", "8g", 0.1111, 0.2432, 0.25], ["Ni", "4c", 0, 0.7321, 0.25], ["Ni", "8g", 0.2007, 0.7338, 0.25]]}}, "values": {"formation_energy_eV_per_atom": -0.424, "energy_above_hull_meV_per_atom": 76, "cohesive_energy_eV_per_atom": 5.76, "band_gap_eV": 0.0, "states_at_fermi_level_per_eV_per_atom": 0.47, "unenhanced_sommerfeld_coefficient_mJ_per_K2_per_mol_of_atoms": 1.11, "density_g_per_cm3": 12.07, "volume_Å3_per_atom": 14.66, "magnetic_order": "antiferromagnetic", "kind_of_order_is_decided_in_this_method": false, "net_moment_μB_per_formula_unit": 0.0, "formation_energy_with_spin_orbit_eV_per_atom": -0.433, "band_gap_with_spin_orbit_eV": 0.0, "states_at_fermi_level_with_spin_orbit_per_eV_per_atom": 0.47, "dimensions_of_bonding": 3, "is_polar": false, "nearest_neighbours_Å": {"Hf–Ni": 2.61}, "neighbours": {"Hf": "9 Ni (4 at 2.61, 1 at 2.62 and 4 at 2.77 Å) and 5 Hf (1 at 3.10 and 4 at 3.24 Å)", "Ni1": "8 Hf at 2.77 Å and 6 Ni (2 at 2.80 and 4 at 3.24 Å)", "Ni2": "5 Hf (4 at 2.61 and 1 at 2.62 Å) and 5 Ni (4 at 2.67 and 1 at 2.80 Å)"}, "lowest_mixture_of_other_formulas": [{"formula": "HfNi", "space_group": "Cmcm", "share_of_atoms": 0.6, "formation_energy_eV_per_atom": -0.5, "structure_is_from": "the Materials Project"}, {"formula": "HfNi3", "space_group": "P6_3/mmc", "share_of_atoms": 0.4, "formation_energy_eV_per_atom": -0.501}], "energy_above_that_mixture_meV_per_atom": 76}, "notes_on_the_results": {"notes": ["The crystal's relaxation began in space group Cmcm with 10 atoms in the primitive cell, and ended within 0.03 Å of the higher symmetry of space group I4/mmm.", "The relaxed crystal is itself among the listed phases, one built by analogy.", "The magnetic order is undecided, since the lowest states are too close to rank with confidence. Only some starts reach its moments, and DFT often gives such a metal moments that the real one lacks, so this one's may not be real."]}, "run_times": {"relaxation_and_ground_state": ["The learned potential PET-OMat, first guess at the structure, which DFT may not use (10 atoms): 10 s on 4 vCPUs (AMD EPYC).", "r²SCAN single point, 9 runs (10 atoms): from 7 s (216 k-points, light settings) to 20 s (216 k-points, spin-polarised, light settings) on 4 vCPUs, summing to 1.9 min.", "r²SCAN single point, 7 runs (spin-polarised): from 36 s (20 atoms, 108 k-points, light settings) to 93 s (20 atoms, 120 k-points, light settings) on 16 vCPUs (Intel Xeon), summing to 6.5 min.", "r²SCAN relaxation, 4 runs (10 atoms): from 11 s (648 k-points, 4 steps) to 1.9 min (280 k-points, spin-polarised, 8 steps) on 16 vCPUs, summing to 3.3 min.", "r²SCAN single point with band energies (10 atoms, 648 k-points, bands at 262 k-points, spin-polarised): 45 s on 16 vCPUs (Intel Xeon).", "r²SCAN single point with density of states (10 atoms, 189 k-points, 1,512-point k-mesh for the density of states, spin-polarised): 23 s on 16 vCPUs (Intel Xeon).", "r²SCAN+SOC single point with density of states (10 atoms, 189 k-points, 1,512-point k-mesh for the density of states): 1.8 min on 16 vCPUs (Intel Xeon).", "Together these used 3.6 vCPU-hours."]}}